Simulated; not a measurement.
{"formula": "BaCu2Te2Se6", "space_group": "P-1", "property": "Bader charges", "method": {"name": "r²SCAN+rVV10, with Bader's analysis of the density", "program": "our DFT code", "known_error": "In our tests on over 100 crystals, our DFT code's and VASP's mean charges of an element differed by 0.01 e in the median, and by about 0.3 e at most, in perchlorates, where our DFT code's match a calculation with all the electrons."}, "notes": ["Sites are numbered by element in the order of the structure's list, and are given only where an element's atoms differ by 0.05 e or more.", "A Bader charge is not an oxidation state: in a salt it's usually smaller, and in an alloy it also counts how the atoms share the space.", "Our own script averages the atoms' charges, and gives any maximum of the density on a bond between two like atoms of a non-metal or metalloid to those atoms.", "The values leave out spin–orbit coupling.", "The remaining notes are on the crystal's structure and ground state.", "r²SCAN+rVV10 puts Cu's and Ag's filled d levels too high, so such a compound's gap is typically 0.6 to 1.1 eV too narrow, and can close."], "caution": "The crystal's structure or ground state is in some doubt; see the notes after the results.", "values": {"mean_charges_e": {"Ba": 1.48, "Cu": 0.53, "Te": 0.36, "Se": -0.54}, "charges_of_unlike_sites_e": {"Se1": -0.51, "Se2": -0.63, "Se3": -0.49}, "mean_basin_volumes_Å3": {"Ba": 28.1, "Cu": 13.4, "Te": 30.0, "Se": 30.7}}, "structure": {"cell": {"a": 7.314, "b": 6.694, "c": 7.172, "alpha": 69.39, "beta": 76.39, "gamma": 66.38}, "sites": [["Ba", "1a", 0, 0, 0], ["Cu", "2i", 0.4924, 0.1927, 0.6356], ["Te", "2i", -0.0286, 0.3429, 0.3289], ["Se", "2i", 0.2842, 0.6354, 0.3573], ["Se", "2i", 0.2946, 0.3258, 0.9121], ["Se", "2i", 0.3072, 0.9906, 0.5971]], "relaxed_in": "r²SCAN+rVV10", "starting_structure": "a calculated one from the Alexandria database"}, "ground_state": {"method": "r²SCAN+rVV10", "program": "our DFT code", "energy_above_hull_meV_per_atom": 97, "magnetic_order": "none"}, "notes_on_the_results": {"notes": ["The remaining notes are on the crystal's structure and ground state.", "The crystal's relaxation moved far from the starting structure."]}, "run_times": {"this_property": ["Our DFT code, r²SCAN+rVV10 single point with Bader charges (11 atoms, 144 k-points): 24 s on 16 vCPUs (AMD EPYC)."]}}